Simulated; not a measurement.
{"formula": "SrLa2Co", "space_group": "R3m", "property": "a calculation that gave no result", "of": {"calculation": "the spins' linear response", "settings": {"transition": "Curie", "functional": "r2SCAN"}}, "method": {"name": "the spins' linear response, for the crystal as relaxed in r²SCAN", "program": "dft"}, "notes": ["The remaining notes are on the crystal's structure and ground state.", "r²SCAN puts the magnetic metals Cr, Fe and Co too low in energy beside many of their compounds, so one that has been made can seem unstable, most of all where that element is among its competing phases.", "r²SCAN can give a metal moments that are too large, or that the real one lacks, and can choose the wrong order."], "caution": "The crystal's structure or ground state is in some doubt; see the notes after the results.", "structure": {"cell": {"a": 4.119, "c": 30.017}, "sites": [["Sr", "3a", 0, 0, 0], ["La", "3a", 0, 0, 0.2166], ["La", "3a", 0, 0, 0.4543], ["Co", "3a", 0, 0, 0.8362]], "relaxed_in": "r²SCAN", "starting_structure": "a calculated one from the Alexandria database"}, "ground_state": {"method": "r²SCAN", "program": "dft", "energy_above_hull_meV_per_atom": 79, "magnetic_order": "ferromagnetic", "kind_of_order_is_decided_in_this_method": false}, "notes_on_the_results": {"notes": ["The calculation in r²SCAN gave no ordering temperature. The response couldn't be completed, as happens where a moment dies on the finer mesh or the state is unstable, so there are no values.", "The remaining notes are on the crystal's structure and ground state.", "The magnetic order is undecided, since a rougher run with opposed spins, which are slight within the atomic spheres, ended near or below parallel spins and wasn't followed up."]}, "run_times": {"this_calculation": ["r²SCAN single point (4 atoms, 98 k-points, spin-polarised, light settings): 11 s on 4 vCPUs (AMD EPYC).", "r²SCAN single point with exchange couplings, stopped by an error (4 atoms, 784 k-points, spin-polarised): 86 s on 16 vCPUs (AMD EPYC).", "Together these used 24 vCPU-minutes."]}}